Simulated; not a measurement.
{"series": "A molecule breaks one of a surface atom's bonds (the etchant: HF; the surface: β-Si₃N₄(0001) with 6.0 NH₂ and 6.0 NH per nm²; the site: 1; the bond: to *NH (a back bond); the atom's end groups: (OCH₃); the atom's bonds to the solid: 3)", "what_changes": "the proton's relay", "about": "These values are gathered from the members' own records, and the series may have further members that aren't given here. A pair of members is compared in the methods that have both. The methods disagree on it if two put it in opposite orders, each by more than any stated margin, and it's otherwise too close to tell if one is within that margin. Signs are counted likewise. A percentage is null where the mean size is within the margin. Agreement between methods doesn't show that they're right.", "quantities": [{"quantity": "the barrier from the lowest earlier minimum on the surface to the saddle, in eV", "methods_and_checks": ["Plane-wave PAW DFT on slabs in VASP 6.6.1, with no zero-point terms. A learned potential proposed the structures, r²SCAN+rVV10 converged them, and any other method is a single point on those. Where 17 saddles from the same search were set against experiments, mostly for small molecules on silicon and metals, r²SCAN+rVV10's energy from the gas was off by 0.38 eV on average (70% of their mean size), and too low in 16. Against seven measured activation energies of eliminations from silanes, halodisilanes and germanes in the gas, r²SCAN+rVV10 with zero-point terms was off by 0.18 eV on average (8%), and missed our mark on the changes between like reactions (0.28 eV off, or about 100% of their mean size). On those molecules ωB97M-V (7%) and CCSD(T) (5%) met our marks. The highest step of one atom's removal didn't predict the measured activation energies of eight whole etches of Si and SiO₂, and missed our mark. Three of those, all by halogens or their atoms, had a stage for which no path to a stable product was found, and the other five were off by 0.8 eV on average (about 80%). These checks, and any counts of repeated searches, are from calculations in our DFT code, another code. The quickest 26 of 28 steps that were searched afresh in both codes had the same sort of outcome, though in one a search found only a part of the path. Their r²SCAN+rVV10 barriers and other energies differed by a mean 0.018 eV (under 2%), and by at most 0.05 eV but for two reaction energies (0.13 and 0.28 eV), whose searches probably found different products. The other 2 weren't compared. RPBE has no dispersion term, so can put a state that dispersion binds, as it does a large adsorbed molecule, far too high. The methods' agreement is therefore also counted without it. A value “on a cluster” is a hybrid's on the slab, corrected to the named method on a cluster that is cut from it, and so isn't independent of that hybrid's."], "members": [{"member": "H₂O", "note": "Its own record lists a doubt. The bond may stay as a dative one, so this is an addition across it.", "r²SCAN+rVV10": 1.25, "CCSD(T) on a cluster": 1.43, "HSE06-D3(BJ)": 1.34, "rev-vdW-DF2": 1.2, "RPBE": 1.39, "ωB97M-V on a cluster": 1.36}, {"member": "none", "note": "Its own record lists a doubt. The bond may stay as a dative one, so this is an addition across it.", "r²SCAN+rVV10": 1.45, "CCSD(T) on a cluster": 1.65, "HSE06-D3(BJ)": 1.55, "rev-vdW-DF2": 1.42, "RPBE": 1.68, "ωB97M-V on a cluster": 1.53}], "agreement": {"margin": 0.03, "all methods but CCSD(T) on a cluster and RPBE and ωB97M-V on a cluster": {"on_each_member's_sign": {"agree": 2, "disagree": 0}, "on_each_pair's_order": {"agree": 1, "disagree": 0}}, "all methods": {"on_each_member's_sign": {"agree": 2, "disagree": 0}, "on_each_pair's_order": {"agree": 1, "disagree": 0}}, "HSE06-D3(BJ) against r²SCAN+rVV10": {"on_each_member's_sign": {"agree": 2, "disagree": 0}, "on_each_pair's_order": {"agree": 1, "disagree": 0}, "mean_difference": 0.095, "mean_absolute_difference_as_percent_of_the_mean_size": 7.0, "mean_absolute_difference_in_changes_between_members_as_percent_of_their_mean_size": 5.0}, "rev-vdW-DF2 against r²SCAN+rVV10": {"on_each_member's_sign": {"agree": 2, "disagree": 0}, "on_each_pair's_order": {"agree": 1, "disagree": 0}, "mean_difference": -0.04, "mean_absolute_difference_as_percent_of_the_mean_size": 3.0, "mean_absolute_difference_in_changes_between_members_as_percent_of_their_mean_size": 10.0}, "CCSD(T) on a cluster against r²SCAN+rVV10": {"on_each_member's_sign": {"agree": 2, "disagree": 0}, "on_each_pair's_order": {"agree": 1, "disagree": 0}, "mean_difference": 0.19, "mean_absolute_difference_as_percent_of_the_mean_size": 14.1, "mean_absolute_difference_in_changes_between_members_as_percent_of_their_mean_size": 10.0}, "RPBE against r²SCAN+rVV10": {"on_each_member's_sign": {"agree": 2, "disagree": 0}, "on_each_pair's_order": {"agree": 1, "disagree": 0}, "mean_difference": 0.185, "mean_absolute_difference_as_percent_of_the_mean_size": 13.7, "mean_absolute_difference_in_changes_between_members_as_percent_of_their_mean_size": 45.0}, "ωB97M-V on a cluster against r²SCAN+rVV10": {"on_each_member's_sign": {"agree": 2, "disagree": 0}, "on_each_pair's_order": {"agree": 1, "disagree": 0}, "mean_difference": 0.095, "mean_absolute_difference_as_percent_of_the_mean_size": 7.0, "mean_absolute_difference_in_changes_between_members_as_percent_of_their_mean_size": 15.0}}}, {"quantity": "the largest rise on the whole way from the reactants to the products, any desorption included, in eV", "methods_and_checks": ["Plane-wave PAW DFT on slabs in VASP 6.6.1, with no zero-point terms. A learned potential proposed the structures, r²SCAN+rVV10 converged them, and any other method is a single point on those. Where 17 saddles from the same search were set against experiments, mostly for small molecules on silicon and metals, r²SCAN+rVV10's energy from the gas was off by 0.38 eV on average (70% of their mean size), and too low in 16. Against seven measured activation energies of eliminations from silanes, halodisilanes and germanes in the gas, r²SCAN+rVV10 with zero-point terms was off by 0.18 eV on average (8%), and missed our mark on the changes between like reactions (0.28 eV off, or about 100% of their mean size). On those molecules ωB97M-V (7%) and CCSD(T) (5%) met our marks. The highest step of one atom's removal didn't predict the measured activation energies of eight whole etches of Si and SiO₂, and missed our mark. Three of those, all by halogens or their atoms, had a stage for which no path to a stable product was found, and the other five were off by 0.8 eV on average (about 80%). These checks, and any counts of repeated searches, are from calculations in our DFT code, another code. The quickest 26 of 28 steps that were searched afresh in both codes had the same sort of outcome, though in one a search found only a part of the path. Their r²SCAN+rVV10 barriers and other energies differed by a mean 0.018 eV (under 2%), and by at most 0.05 eV but for two reaction energies (0.13 and 0.28 eV), whose searches probably found different products. The other 2 weren't compared. RPBE has no dispersion term, so can put a state that dispersion binds, as it does a large adsorbed molecule, far too high. The methods' agreement is therefore also counted without it. A value “on a cluster” is a hybrid's on the slab, corrected to the named method on a cluster that is cut from it, and so isn't independent of that hybrid's."], "members": [{"member": "H₂O", "note": "Its own record lists a doubt. The bond may stay as a dative one, so this is an addition across it. It includes the relay's own desorption.", "r²SCAN+rVV10": 1.67, "CCSD(T) on a cluster": 1.68, "HSE06-D3(BJ)": 1.69, "rev-vdW-DF2": 1.59, "RPBE": 1.43, "ωB97M-V on a cluster": 1.65}, {"member": "none", "note": "Its own record lists a doubt. The bond may stay as a dative one, so this is an addition across it.", "r²SCAN+rVV10": 1.45, "CCSD(T) on a cluster": 1.65, "HSE06-D3(BJ)": 1.55, "rev-vdW-DF2": 1.42, "RPBE": 1.68, "ωB97M-V on a cluster": 1.53}], "agreement": {"margin": 0.03, "all methods but CCSD(T) on a cluster and RPBE and ωB97M-V on a cluster": {"on_each_member's_sign": {"agree": 2, "disagree": 0}, "on_each_pair's_order": {"agree": 1, "disagree": 0}}, "all methods": {"on_each_member's_sign": {"agree": 2, "disagree": 0}, "on_each_pair's_order": {"agree": 0, "disagree": 1}}, "HSE06-D3(BJ) against r²SCAN+rVV10": {"on_each_member's_sign": {"agree": 2, "disagree": 0}, "on_each_pair's_order": {"agree": 1, "disagree": 0}, "mean_difference": 0.06, "mean_absolute_difference_as_percent_of_the_mean_size": 3.8, "mean_absolute_difference_in_changes_between_members_as_percent_of_their_mean_size": 36.4}, "rev-vdW-DF2 against r²SCAN+rVV10": {"on_each_member's_sign": {"agree": 2, "disagree": 0}, "on_each_pair's_order": {"agree": 1, "disagree": 0}, "mean_difference": -0.055, "mean_absolute_difference_as_percent_of_the_mean_size": 3.5, "mean_absolute_difference_in_changes_between_members_as_percent_of_their_mean_size": 22.7}, "CCSD(T) on a cluster against r²SCAN+rVV10": {"on_each_member's_sign": {"agree": 2, "disagree": 0}, "on_each_pair's_order": {"agree": 0, "disagree": 0, "too_close_to_tell": 1}, "mean_difference": 0.105, "mean_absolute_difference_as_percent_of_the_mean_size": 6.7, "mean_absolute_difference_in_changes_between_members_as_percent_of_their_mean_size": 86.4}, "RPBE against r²SCAN+rVV10": {"on_each_member's_sign": {"agree": 2, "disagree": 0}, "on_each_pair's_order": {"agree": 0, "disagree": 1}, "mean_difference": -0.005, "mean_absolute_difference_as_percent_of_the_mean_size": 15.1, "mean_absolute_difference_in_changes_between_members_as_percent_of_their_mean_size": 213.6}, "ωB97M-V on a cluster against r²SCAN+rVV10": {"on_each_member's_sign": {"agree": 2, "disagree": 0}, "on_each_pair's_order": {"agree": 1, "disagree": 0}, "mean_difference": 0.03, "mean_absolute_difference_as_percent_of_the_mean_size": 3.2, "mean_absolute_difference_in_changes_between_members_as_percent_of_their_mean_size": 45.5}}}, {"quantity": "the saddle's energy from the gas, in eV", "methods_and_checks": ["Plane-wave PAW DFT on slabs in VASP 6.6.1, with no zero-point terms. A learned potential proposed the structures, r²SCAN+rVV10 converged them, and any other method is a single point on those. Where 17 saddles from the same search were set against experiments, mostly for small molecules on silicon and metals, r²SCAN+rVV10's energy from the gas was off by 0.38 eV on average (70% of their mean size), and too low in 16. Against seven measured activation energies of eliminations from silanes, halodisilanes and germanes in the gas, r²SCAN+rVV10 with zero-point terms was off by 0.18 eV on average (8%), and missed our mark on the changes between like reactions (0.28 eV off, or about 100% of their mean size). On those molecules ωB97M-V (7%) and CCSD(T) (5%) met our marks. The highest step of one atom's removal didn't predict the measured activation energies of eight whole etches of Si and SiO₂, and missed our mark. Three of those, all by halogens or their atoms, had a stage for which no path to a stable product was found, and the other five were off by 0.8 eV on average (about 80%). These checks, and any counts of repeated searches, are from calculations in our DFT code, another code. The quickest 26 of 28 steps that were searched afresh in both codes had the same sort of outcome, though in one a search found only a part of the path. Their r²SCAN+rVV10 barriers and other energies differed by a mean 0.018 eV (under 2%), and by at most 0.05 eV but for two reaction energies (0.13 and 0.28 eV), whose searches probably found different products. The other 2 weren't compared. RPBE has no dispersion term, so can put a state that dispersion binds, as it does a large adsorbed molecule, far too high. The methods' agreement is therefore also counted without it. A value “on a cluster” is a hybrid's on the slab, corrected to the named method on a cluster that is cut from it, and so isn't independent of that hybrid's."], "members": [{"member": "H₂O", "note": "Its own record lists a doubt. The bond may stay as a dative one, so this is an addition across it.", "r²SCAN+rVV10": -0.22, "CCSD(T) on a cluster": 0.14, "HSE06-D3(BJ)": 0.01, "rev-vdW-DF2": -0.13, "RPBE": 0.74, "ωB97M-V on a cluster": 0.03}, {"member": "none", "note": "Its own record lists a doubt. The bond may stay as a dative one, so this is an addition across it.", "r²SCAN+rVV10": 0.59, "CCSD(T) on a cluster": 0.89, "HSE06-D3(BJ)": 0.79, "rev-vdW-DF2": 0.61, "RPBE": 1.13, "ωB97M-V on a cluster": 0.75}], "agreement": {"margin": 0.03, "all methods but CCSD(T) on a cluster and RPBE and ωB97M-V on a cluster": {"on_each_member's_sign": {"agree": 1, "disagree": 0, "too_close_to_tell": 1}, "on_each_pair's_order": {"agree": 1, "disagree": 0}}, "all methods": {"on_each_member's_sign": {"agree": 1, "disagree": 1}, "on_each_pair's_order": {"agree": 1, "disagree": 0}}, "HSE06-D3(BJ) against r²SCAN+rVV10": {"on_each_member's_sign": {"agree": 1, "disagree": 0, "too_close_to_tell": 1}, "on_each_pair's_order": {"agree": 1, "disagree": 0}, "mean_difference": 0.215, "mean_absolute_difference_as_percent_of_the_mean_size": 53.1, "mean_absolute_difference_in_changes_between_members_as_percent_of_their_mean_size": 3.7}, "rev-vdW-DF2 against r²SCAN+rVV10": {"on_each_member's_sign": {"agree": 2, "disagree": 0}, "on_each_pair's_order": {"agree": 1, "disagree": 0}, "mean_difference": 0.055, "mean_absolute_difference_as_percent_of_the_mean_size": 13.6, "mean_absolute_difference_in_changes_between_members_as_percent_of_their_mean_size": 8.6}, "CCSD(T) on a cluster against r²SCAN+rVV10": {"on_each_member's_sign": {"agree": 1, "disagree": 1}, "on_each_pair's_order": {"agree": 1, "disagree": 0}, "mean_difference": 0.33, "mean_absolute_difference_as_percent_of_the_mean_size": 81.5, "mean_absolute_difference_in_changes_between_members_as_percent_of_their_mean_size": 7.4}, "RPBE against r²SCAN+rVV10": {"on_each_member's_sign": {"agree": 1, "disagree": 1}, "on_each_pair's_order": {"agree": 1, "disagree": 0}, "mean_difference": 0.75, "mean_absolute_difference_as_percent_of_the_mean_size": 185.2, "mean_absolute_difference_in_changes_between_members_as_percent_of_their_mean_size": 51.9}, "ωB97M-V on a cluster against r²SCAN+rVV10": {"on_each_member's_sign": {"agree": 1, "disagree": 0, "too_close_to_tell": 1}, "on_each_pair's_order": {"agree": 1, "disagree": 0}, "mean_difference": 0.205, "mean_absolute_difference_as_percent_of_the_mean_size": 50.6, "mean_absolute_difference_in_changes_between_members_as_percent_of_their_mean_size": 11.1}}}, {"quantity": "the adsorption energy, in eV", "methods_and_checks": ["Plane-wave PAW DFT on slabs in VASP 6.6.1, with no zero-point terms. A learned potential proposed the structures, r²SCAN+rVV10 converged them, and any other method is a single point on those. Where 17 saddles from the same search were set against experiments, mostly for small molecules on silicon and metals, r²SCAN+rVV10's energy from the gas was off by 0.38 eV on average (70% of their mean size), and too low in 16. Against seven measured activation energies of eliminations from silanes, halodisilanes and germanes in the gas, r²SCAN+rVV10 with zero-point terms was off by 0.18 eV on average (8%), and missed our mark on the changes between like reactions (0.28 eV off, or about 100% of their mean size). On those molecules ωB97M-V (7%) and CCSD(T) (5%) met our marks. The highest step of one atom's removal didn't predict the measured activation energies of eight whole etches of Si and SiO₂, and missed our mark. Three of those, all by halogens or their atoms, had a stage for which no path to a stable product was found, and the other five were off by 0.8 eV on average (about 80%). These checks, and any counts of repeated searches, are from calculations in our DFT code, another code. The quickest 26 of 28 steps that were searched afresh in both codes had the same sort of outcome, though in one a search found only a part of the path. Their r²SCAN+rVV10 barriers and other energies differed by a mean 0.018 eV (under 2%), and by at most 0.05 eV but for two reaction energies (0.13 and 0.28 eV), whose searches probably found different products. The other 2 weren't compared. RPBE has no dispersion term, so can put a state that dispersion binds, as it does a large adsorbed molecule, far too high. The methods' agreement is therefore also counted without it. A value “on a cluster” is a hybrid's on the slab, corrected to the named method on a cluster that is cut from it, and so isn't independent of that hybrid's."], "members": [{"member": "H₂O", "note": "Its own record lists a doubt. The bond may stay as a dative one, so this is an addition across it.", "r²SCAN+rVV10": -1.47, "CCSD(T) on a cluster": -1.29, "HSE06-D3(BJ)": -1.33, "rev-vdW-DF2": -1.33, "RPBE": -0.65, "ωB97M-V on a cluster": -1.33}, {"member": "none", "note": "Its own record lists a doubt. The bond may stay as a dative one, so this is an addition across it.", "r²SCAN+rVV10": -0.86, "CCSD(T) on a cluster": -0.76, "HSE06-D3(BJ)": -0.76, "rev-vdW-DF2": -0.81, "RPBE": -0.54, "ωB97M-V on a cluster": -0.78}], "agreement": {"margin": 0.03, "all methods but CCSD(T) on a cluster and RPBE and ωB97M-V on a cluster": {"on_each_member's_sign": {"agree": 2, "disagree": 0}, "on_each_pair's_order": {"agree": 1, "disagree": 0}}, "all methods": {"on_each_member's_sign": {"agree": 2, "disagree": 0}, "on_each_pair's_order": {"agree": 1, "disagree": 0}}, "HSE06-D3(BJ) against r²SCAN+rVV10": {"on_each_member's_sign": {"agree": 2, "disagree": 0}, "on_each_pair's_order": {"agree": 1, "disagree": 0}, "mean_difference": 0.12, "mean_absolute_difference_as_percent_of_the_mean_size": 10.3, "mean_absolute_difference_in_changes_between_members_as_percent_of_their_mean_size": 6.6}, "rev-vdW-DF2 against r²SCAN+rVV10": {"on_each_member's_sign": {"agree": 2, "disagree": 0}, "on_each_pair's_order": {"agree": 1, "disagree": 0}, "mean_difference": 0.095, "mean_absolute_difference_as_percent_of_the_mean_size": 8.2, "mean_absolute_difference_in_changes_between_members_as_percent_of_their_mean_size": 14.8}, "CCSD(T) on a cluster against r²SCAN+rVV10": {"on_each_member's_sign": {"agree": 2, "disagree": 0}, "on_each_pair's_order": {"agree": 1, "disagree": 0}, "mean_difference": 0.14, "mean_absolute_difference_as_percent_of_the_mean_size": 12.0, "mean_absolute_difference_in_changes_between_members_as_percent_of_their_mean_size": 13.1}, "RPBE against r²SCAN+rVV10": {"on_each_member's_sign": {"agree": 2, "disagree": 0}, "on_each_pair's_order": {"agree": 1, "disagree": 0}, "mean_difference": 0.57, "mean_absolute_difference_as_percent_of_the_mean_size": 48.9, "mean_absolute_difference_in_changes_between_members_as_percent_of_their_mean_size": 82.0}, "ωB97M-V on a cluster against r²SCAN+rVV10": {"on_each_member's_sign": {"agree": 2, "disagree": 0}, "on_each_pair's_order": {"agree": 1, "disagree": 0}, "mean_difference": 0.11, "mean_absolute_difference_as_percent_of_the_mean_size": 9.4, "mean_absolute_difference_in_changes_between_members_as_percent_of_their_mean_size": 9.8}}}, {"quantity": "the reaction energy, in eV", "methods_and_checks": ["Plane-wave PAW DFT on slabs in VASP 6.6.1, with no zero-point terms. A learned potential proposed the structures, r²SCAN+rVV10 converged them, and any other method is a single point on those. Where 17 saddles from the same search were set against experiments, mostly for small molecules on silicon and metals, r²SCAN+rVV10's energy from the gas was off by 0.38 eV on average (70% of their mean size), and too low in 16. Against seven measured activation energies of eliminations from silanes, halodisilanes and germanes in the gas, r²SCAN+rVV10 with zero-point terms was off by 0.18 eV on average (8%), and missed our mark on the changes between like reactions (0.28 eV off, or about 100% of their mean size). On those molecules ωB97M-V (7%) and CCSD(T) (5%) met our marks. The highest step of one atom's removal didn't predict the measured activation energies of eight whole etches of Si and SiO₂, and missed our mark. Three of those, all by halogens or their atoms, had a stage for which no path to a stable product was found, and the other five were off by 0.8 eV on average (about 80%). These checks, and any counts of repeated searches, are from calculations in our DFT code, another code. The quickest 26 of 28 steps that were searched afresh in both codes had the same sort of outcome, though in one a search found only a part of the path. Their r²SCAN+rVV10 barriers and other energies differed by a mean 0.018 eV (under 2%), and by at most 0.05 eV but for two reaction energies (0.13 and 0.28 eV), whose searches probably found different products. The other 2 weren't compared. RPBE has no dispersion term, so can put a state that dispersion binds, as it does a large adsorbed molecule, far too high. The methods' agreement is therefore also counted without it. A value “on a cluster” is a hybrid's on the slab, corrected to the named method on a cluster that is cut from it, and so isn't independent of that hybrid's. A relay comes back unchanged, so it can't change this energy. Any differences here only show which forms of the surface and the product each case's search found."], "members": [{"member": "H₂O", "note": "Its own record lists a doubt. The bond may stay as a dative one, so this is an addition across it. It's to the lowest product found. The path's own is +0.20 eV in r²SCAN+rVV10. ", "r²SCAN+rVV10": 0.08, "HSE06-D3(BJ)": 0.28, "rev-vdW-DF2": 0.16, "RPBE": 0.61}, {"member": "none", "note": "Its own record lists a doubt. The bond may stay as a dative one, so this is an addition across it. It's to the lowest product found. The path's own is +0.31 eV in r²SCAN+rVV10. ", "r²SCAN+rVV10": 0.08, "HSE06-D3(BJ)": 0.28, "rev-vdW-DF2": 0.16, "RPBE": 0.61}], "agreement": {"margin": 0.03, "all methods but RPBE": {"on_each_member's_sign": {"agree": 2, "disagree": 0}, "on_each_pair's_order": {"agree": 0, "disagree": 0, "too_close_to_tell": 1}}, "all methods": {"on_each_member's_sign": {"agree": 2, "disagree": 0}, "on_each_pair's_order": {"agree": 0, "disagree": 0, "too_close_to_tell": 1}}, "HSE06-D3(BJ) against r²SCAN+rVV10": {"on_each_member's_sign": {"agree": 2, "disagree": 0}, "on_each_pair's_order": {"agree": 0, "disagree": 0, "too_close_to_tell": 1}, "mean_difference": 0.2, "mean_absolute_difference_as_percent_of_the_mean_size": 250.0, "mean_absolute_difference_in_changes_between_members_as_percent_of_their_mean_size": null}, "rev-vdW-DF2 against r²SCAN+rVV10": {"on_each_member's_sign": {"agree": 2, "disagree": 0}, "on_each_pair's_order": {"agree": 0, "disagree": 0, "too_close_to_tell": 1}, "mean_difference": 0.08, "mean_absolute_difference_as_percent_of_the_mean_size": 100.0, "mean_absolute_difference_in_changes_between_members_as_percent_of_their_mean_size": null}, "RPBE against r²SCAN+rVV10": {"on_each_member's_sign": {"agree": 2, "disagree": 0}, "on_each_pair's_order": {"agree": 0, "disagree": 0, "too_close_to_tell": 1}, "mean_difference": 0.53, "mean_absolute_difference_as_percent_of_the_mean_size": 662.5, "mean_absolute_difference_in_changes_between_members_as_percent_of_their_mean_size": null}}}]}